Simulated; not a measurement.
{"formula": "Nd2Co3Al9", "space_group": "Cmcm", "property": "orbital make-up of the electronic states", "method": {"name": "r²SCAN, with Löwdin's projections of the states", "program": "our DFT code", "known_error": "In our tests on 61 crystals, our DFT code and VASP agreed within 0.05 eV on a centre and 1 point on a share nine times in ten, but another choice of orbitals often changes a share by 10 to 60% of itself, and typically moves a centre by 0.1 eV, or by 0.3 for an early metal's d and 0.7 for a metal's p."}, "notes": ["Our DFT code projects the states on free atoms' orbitals, made orthogonal by Löwdin's method, and our own script averages over energy, so counts and shares are approximate.", "A shell's centre is the mean energy of the middle 80% of its filled states, over all its element's atoms, and its marks are the means around their 10% and 90% points. Its count includes its share of the bonds, so a formally empty shell has one too.", "Energies are from the Fermi level, and states are counted down to −12 eV, or −17 for Nd 5d and Al 3p. A shell may have gaps between its marks, so its centre is a mean and needn't be a level. Weight in a distant band can pull a mark far out, and the centre too.", "Densities of states are of both spins, and are converged to about 5%, except beside narrow peaks and in dips. Those at the Fermi level are averaged over about 0.1 eV, so beside a steep edge they take in its tail.", "The rest of the states lies in shells that aren't named, such as most elements' outer s, or in no orbital, as between the atoms. Most metals' empty p shells aren't projected on, so their neighbours' counts and shares take in part of that weight.", "The d shell of Nd is wide enough to take in part of the neighbours' states, so its weight in the filled states and at the Fermi level can be too high.", "The remaining notes are on the crystal's structure and ground state.", "Nd is calculated as trivalent, with its 4f electrons held in the core, so their moment and levels are left out. Its PAW file is pslibrary's, regenerated with an added f projector that was set by agreement with VASP.", "r²SCAN puts the magnetic metals Cr, Fe and Co too low in energy beside many of their compounds, so one that has been made can seem unstable, most of all where that element is among its competing phases."], "structure": {"cell": {"a": 12.775, "b": 7.516, "c": 9.397}, "sites": [["Nd", "8g", 0.1601, 0.1681, 0.25], ["Co", "4a", 0, 0, 0], ["Co", "8e", 0.33, 0, 0], ["Al", "4c", 0, 0.871, 0.25], ["Al", "8f", 0, 0.3331, 0.033], ["Al", "8g", 0.1059, 0.556, 0.25], ["Al", "16h", 0.1679, 0.1674, 0.5699]], "relaxed_in": "r²SCAN", "starting_structure": "a calculated one from the Materials Project"}, "values": {"filled_shells": {"Nd 5d": {"electrons_per_atom": 2.7, "centre_eV": -2.26, "lower_mark_eV": -5.6, "upper_mark_eV": -0.4}, "Co 3d": {"electrons_per_atom": 8.0, "centre_eV": -1.35, "lower_mark_eV": -2.7, "upper_mark_eV": -0.5}, "Al 3p": {"electrons_per_atom": 2.1, "centre_eV": -3.15, "lower_mark_eV": -7.2, "upper_mark_eV": -0.6}}, "states_at_the_fermi_level_per_eV_per_atom": 0.45, "mean_states_per_eV_per_atom_in_ranges_from_the_fermi_level": {"−1.5 to 0 eV": 1.15, "−0.3 to 0 eV": 0.52, "0 to 0.3 eV": 0.32, "0 to 1.5 eV": 0.26}, "shares_at_the_fermi_level_percent": {"Co 3d": 38, "Al 3p": 32, "Nd 5d": 21, "the rest": 8}, "states_at_the_fermi_level_per_eV_per_atom_of_its_element": {"Nd 5d": 0.66, "Co 3d": 0.8, "Al 3p": 0.22}}, "ground_state": {"method": "r²SCAN", "program": "our DFT code", "energy_above_hull_meV_per_atom": 24, "magnetic_order_without_4f_moments": "none"}, "notes_on_the_results": {"notes": ["Within 1.5 eV of the Fermi level the density of states, per eV and atom and averaged over about 0.1 eV, is highest (1.84) at −1.15 eV. It stays above half of that from −1.73 to −0.48 eV, which reaches beyond those 1.5 eV. Within 1.5 eV of the Fermi level it is lowest (0.028) at +0.80 eV."]}, "run_times": {"this_property": ["Our DFT code, r²SCAN single point with density of states (28 atoms, 144 k-points, 700-point k-mesh for the density of states): 78 s on 16 vCPUs (AMD EPYC)."]}}